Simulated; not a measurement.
{"formula": "NiAl2O4", "space_group": "Cm", "property": "magnetic ground state among collinear orders", "method": {"name": "r²SCAN+U (U = 2.4 eV on Ni)", "program": "dft", "known_error": "On oxides and halides with a U in our tests, it told rightly whether a magnet has a net moment or is an antiferromagnet in 158 of 184, missed measured ordered moments by 0.3 μB on average, and gave an order to 10 of 11 that really have none. Its competing phases and elements may have used any of our builds. Put on one zero, their energies agreed within 0.13 meV per atom in nine of ten, but about one magnetic run in fifty ended in another state."}, "notes": ["The moments are spins alone, and a site's is that within a sphere whose radius is about 0.4 of its atom's shortest bond.", "A label such as Ni1 counts that element's sites, in the structure's order.", "In our tests on oxides of divalent Mn or Ni, the gap in r²SCAN with a U was mostly too narrow, by up to 1.8 eV."], "caution": "Some of these results are doubtful; see the notes after them.", "values": {"magnetic_order": "antiferromagnetic", "kind_of_order_is_decided_in_this_method": true, "net_moment_μB_per_formula_unit": 0.0, "site_moments_μB": {"Ni1": [1.68, -1.68], "Ni2": [1.65, -1.65], "Ni3": [1.68, -1.68], "Ni4": [1.67, -1.67], "Ni5": [1.66, -1.66], "Ni6": [1.68, -1.68], "Ni7": [1.68, -1.68], "Ni8": [1.68, -1.68], "O2": [0.04, -0.04], "O3": [0.04, -0.04], "O5": [0.04, -0.04], "O6": [0.04, -0.04], "O7": [0.04, -0.04], "O8": [0.03, -0.03], "O10": [0.04, -0.04], "O11": [0.04, -0.04], "O12": [0.04, -0.04], "O13": [0.04, -0.04], "O14": [0.04, -0.04], "O15": [0.04, -0.04], "O16": [0.04, -0.04], "O17": [0.08, -0.08], "O18": [0.08, -0.08], "O19": [0.08, -0.08], "O20": [0.08, -0.08], "O21": [0.04, -0.04], "O22": [0.08, -0.08], "O24": [0.08, -0.08]}, "list_of_orders": [{"order": "the ground state's order (spins opposed in none of the Ni1–Ni8 pairs at 2.81 Å, none of the Ni5–Ni6 pairs at 2.82 Å, none of the Ni6–Ni7 pairs at 2.82 Å and all of the Ni2–Ni4 pairs at 3.29 Å)", "energy_meV_per_magnetic_atom": -6.9}, {"order": "spins opposed in all of the Ni1–Ni8 pairs at 2.81 Å, none of the Ni5–Ni6 pairs at 2.82 Å, all of the Ni6–Ni7 pairs at 2.82 Å and all of the Ni2–Ni4 pairs at 3.29 Å", "energy_meV_per_magnetic_atom": -4.9}, {"order": "spins opposed in all of the Ni1–Ni8 pairs at 2.81 Å, all of the Ni5–Ni6 pairs at 2.82 Å, none of the Ni6–Ni7 pairs at 2.82 Å and all of the Ni2–Ni4 pairs at 3.29 Å", "energy_meV_per_magnetic_atom": -4.7}, {"order": "parallel spins", "energy_meV_per_magnetic_atom": 0}]}, "structure": {"cell": {"a": 9.872, "b": 5.723, "c": 18.761, "beta": 99.86}, "sites": [["Ni", "2a", 0, 0, 0], ["Ni", "2a", 0.037, 0, 0.5935], ["Ni", "2a", 0.1226, 0, 0.8747], ["Ni", "2a", 0.247, 0, 0.7502], ["Ni", "2a", 0.5059, 0, 0.499], ["Ni", "2a", 0.6315, 0, 0.3749], ["Ni", "2a", 0.7541, 0, 0.2495], ["Ni", "2a", 0.877, 0, 0.1247], ["Al", "2a", 0.227, 0, 0.158], ["Al", "2a", 0.281, 0, 0.3403], ["Al", "2a", 0.3783, 0, 0.6217], ["Al", "2a", 0.4729, 0, 0.908], ["Al", "2a", 0.5268, 0, 0.0917], ["Al", "2a", 0.7256, 0, 0.6546], ["Al", "2a", 0.7729, 0, 0.8435], ["Al", "2a", 0.9817, 0, 0.4083], ["Al", "4b", 0.0041, 0.2502, 0.2497], ["Al", "4b", 0.2498, 0.25, 0.0002], ["Al", "4b", 0.2581, 0.2484, 0.4988], ["Al", "4b", 0.4981, 0.2521, 0.7507], ["O", "2a", 0.0518, 0, 0.6993], ["O", "2a", 0.0646, 0, 0.1916], ["O", "2a", 0.1951, 0, 0.0592], ["O", "2a", 0.2116, 0, 0.5567], ["O", "2a", 0.3126, 0, 0.4371], ["O", "2a", 0.3104, 0, 0.9416], ["O", "2a", 0.4439, 0, 0.3068], ["O", "2a", 0.4429, 0, 0.8087], ["O", "2a", 0.5551, 0, 0.6877], ["O", "2a", 0.5589, 0, 0.1897], ["O", "2a", 0.6888, 0, 0.0575], ["O", "2a", 0.7004, 0, 0.5579], ["O", "2a", 0.8047, 0, 0.9413], ["O", "2a", 0.8207, 0, 0.4432], ["O", "2a", 0.9315, 0, 0.8082], ["O", "2a", 0.9493, 0, 0.3093], ["O", "4b", 0.0736, 0.2527, 0.9411], ["O", "4b", 0.0819, 0.2468, 0.4413], ["O", "4b", 0.18, 0.2477, 0.3075], ["O", "4b", 0.1738, 0.2549, 0.8088], ["O", "4b", 0.3235, 0.239, 0.6862], ["O", "4b", 0.3279, 0.247, 0.191], ["O", "4b", 0.4256, 0.2302, 0.5613], ["O", "4b", 0.426, 0.2467, 0.058]], "relaxed_in": "r²SCAN+U (U = 2.4 eV on Ni)", "starting_structure": "a calculated one from the Materials Project"}, "ground_state": {"method": "r²SCAN+U", "program": "dft", "energy_above_hull_meV_per_atom": 26}, "notes_on_the_results": {"notes": ["By their coarse meshes of k-points, the list's energies can be several meV off.", "The crystal lies 26 meV per atom above another structure of this formula, one from OQMD in space group P4_122.", "Spins are parallel out to 2.82 Å, and opposed in all of the Ni2–Ni4 pairs at 3.29 Å and in all of the Ni2–Ni5 pairs at 3.35 Å.", "This is the lowest state found from 50 collinear starts. The list's distances and energies, per Ni, are from rougher runs with fewer k-points, on the structure relaxed from parallel spins. With the full k-points, and relaxed only where that promised a gain, this state lies 6.9 meV per Ni below parallel spins. Relaxing this order promised next to no gain, so its structure is the one to which the parallel start relaxed. The list leaves out further states, from −4.4 up.", "The electrons with a U may settle in several states, and this is the lowest that a search found in this cell."]}}